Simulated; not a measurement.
{"series": "Capture at the levels of v_Mg in rock-salt MgO", "what_changes": "the charge", "about": "These values are gathered from the members' own records, and the series may have further members that aren't given here. A pair of members is compared in the methods that have both. The methods disagree on it if two put it in opposite orders, each by more than any stated margin, and it's otherwise too close to tell if one is within that margin. Signs are counted likewise. A percentage is null where the mean size is within the margin. Agreement between methods doesn't show that they're right.", "quantities": [{"quantity": "the level above the valence band, in eV", "methods_and_checks": ["DFT, in supercells of 120 to 224 sites, with the screened hybrid HSE06, r²SCAN with 1/ε∞ of exact exchange (DD-r²SCAN), the middle-range hybrid HISS and plain r²SCAN. Each has its own band edges and its own curves, along the line between the two charges' minima. A small v is a vacancy. HSE06's levels passed their lab check, missing 55 measured ones, mostly in Si, Ge and GaN, by 0.13 eV on average (10% of the gap), while HISS's and r²SCAN's failed it. HSE06's differences within a host missed by 0.14 eV, nearly their own mean size, its only three in oxides were about 0.4 eV too shallow, and no gate oxide or silicon nitride was checked."], "members": [{"member": "(+2/+1)", "note": "Its own record has further notes. It's outside the gap in r²SCAN.", "HSE06": 0.04, "DD-r²SCAN": 1.12, "HISS": 0.52, "r²SCAN": -0.37}, {"member": "(+1/0)", "note": "Its own record has further notes. It's outside the gap in r²SCAN.", "HSE06": 0.33, "DD-r²SCAN": 1.4, "HISS": 0.81, "r²SCAN": -0.08}, {"member": "(0/-1)", "note": "Its own record has further notes.", "HSE06": 0.76, "DD-r²SCAN": 1.9, "HISS": 1.3, "r²SCAN": 0.29}, {"member": "(-1/-2)", "HSE06": 1.06, "DD-r²SCAN": 2.18, "HISS": 1.58, "r²SCAN": 0.65}], "agreement": {"margin": 0.03, "all methods": {"on_each_pair's_order": {"agree": 6, "disagree": 0}}, "DD-r²SCAN against HSE06": {"on_each_member's_sign": {"agree": 4, "disagree": 0}, "on_each_pair's_order": {"agree": 6, "disagree": 0}, "mean_difference": 1.1, "mean_absolute_difference_as_percent_of_the_mean_size": 201.4, "mean_absolute_difference_in_changes_between_members_as_percent_of_their_mean_size": 7.2}, "HISS against HSE06": {"on_each_member's_sign": {"agree": 4, "disagree": 0}, "on_each_pair's_order": {"agree": 6, "disagree": 0}, "mean_difference": 0.505, "mean_absolute_difference_as_percent_of_the_mean_size": 92.2, "mean_absolute_difference_in_changes_between_members_as_percent_of_their_mean_size": 6.3}, "r²SCAN against HSE06": {"on_each_pair's_order": {"agree": 6, "disagree": 0}, "mean_difference": -0.425, "mean_absolute_difference_as_percent_of_the_mean_size": 77.6, "mean_absolute_difference_in_changes_between_members_as_percent_of_their_mean_size": 5.2}}}, {"quantity": "the mean of the two charges' relaxation energies, in eV", "methods_and_checks": ["DFT, in supercells of 120 to 224 sites, with the screened hybrid HSE06, r²SCAN with 1/ε∞ of exact exchange (DD-r²SCAN), the middle-range hybrid HISS and plain r²SCAN. Each has its own band edges and its own curves, along the line between the two charges' minima. A small v is a vacancy. These missed their lab check: 20 in HSE06, mostly in GaN, were too large by 0.17 eV on average (53% of their mean), as an offset and not a factor, though changes within a host were good to 28%."], "members": [{"member": "(+2/+1)", "note": "Its own record has further notes. HSE06's rests on an extended curve.", "HSE06": 0.9, "DD-r²SCAN": 1.35, "HISS": 1.31, "r²SCAN": 0.43}, {"member": "(+1/0)", "note": "Its own record has further notes. HSE06's rests on an extended curve.", "HSE06": 0.92, "DD-r²SCAN": 1.35, "HISS": 1.31, "r²SCAN": 0.44}, {"member": "(0/-1)", "note": "Its own record has further notes. HSE06's and r²SCAN's rest on an extended curve.", "HSE06": 1.14, "DD-r²SCAN": 1.56, "HISS": 1.53, "r²SCAN": 0.5}, {"member": "(-1/-2)", "note": "HSE06's and r²SCAN's rest on an extended curve.", "HSE06": 1.13, "DD-r²SCAN": 1.54, "HISS": 1.5, "r²SCAN": 0.55}], "agreement": {"margin": 0.03, "all methods": {"on_each_member's_sign": {"agree": 4, "disagree": 0}, "on_each_pair's_order": {"agree": 4, "disagree": 0}}, "DD-r²SCAN against HSE06": {"on_each_member's_sign": {"agree": 4, "disagree": 0}, "on_each_pair's_order": {"agree": 4, "disagree": 0}, "mean_difference": 0.428, "mean_absolute_difference_as_percent_of_the_mean_size": 41.8, "mean_absolute_difference_in_changes_between_members_as_percent_of_their_mean_size": 14.0}, "HISS against HSE06": {"on_each_member's_sign": {"agree": 4, "disagree": 0}, "on_each_pair's_order": {"agree": 4, "disagree": 0}, "mean_difference": 0.39, "mean_absolute_difference_as_percent_of_the_mean_size": 38.1, "mean_absolute_difference_in_changes_between_members_as_percent_of_their_mean_size": 12.9}, "r²SCAN against HSE06": {"on_each_member's_sign": {"agree": 4, "disagree": 0}, "on_each_pair's_order": {"agree": 4, "disagree": 0}, "mean_difference": -0.542, "mean_absolute_difference_as_percent_of_the_mean_size": 53.1, "mean_absolute_difference_in_changes_between_members_as_percent_of_their_mean_size": 65.6}}}, {"quantity": "the classical barrier to capturing a hole, in eV, where the level is in the gap and the curves give one under 2.5", "methods_and_checks": ["DFT, in supercells of 120 to 224 sites, with the screened hybrid HSE06, r²SCAN with 1/ε∞ of exact exchange (DD-r²SCAN), the middle-range hybrid HISS and plain r²SCAN. Each has its own band edges and its own curves, along the line between the two charges' minima. A small v is a vacancy. These missed their lab check: half of 16 in HSE06 were 0.12 to 2.3 eV where the measured activation energy is under 0.09, so a high one doesn't show that the real capture is slow."], "members": [{"member": "(+2/+1)", "note": "Its own record has further notes.", "DD-r²SCAN": 0.01}, {"member": "(+1/0)", "note": "Its own record has further notes. HSE06's, DD-r²SCAN's and HISS's rest on an extended curve.", "HSE06": 0.09, "DD-r²SCAN": 0.0, "HISS": 0.06}, {"member": "(0/-1)", "note": "Its own record has further notes. HSE06's, DD-r²SCAN's, HISS's and r²SCAN's rest on an extended curve.", "HSE06": 0.03, "DD-r²SCAN": 0.05, "HISS": 0.01, "r²SCAN": 0.02}, {"member": "(-1/-2)", "note": "HSE06's, DD-r²SCAN's, HISS's and r²SCAN's rest on an extended curve.", "HSE06": 0.01, "HISS": 0.0, "r²SCAN": 0.01}]}]}